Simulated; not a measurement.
{"formula": "CaRhIrSn2", "space_group": "P4/nmm", "property": "plasma frequency and Fermi velocity", "method": {"name": "r²SCAN", "program": "The DFT code and BoltzTraP2 26.3.1", "known_error": "In our tests on 28 metals, its plasma frequencies missed the measured ones by 13% in the median and were mostly too high, most of all in the magnets Fe and FeSn, at 1.7 and 2.6 times the measured."}, "notes": ["BoltzTraP2 interpolated the bands from 252 irreducible k-points. The sums over the Fermi surface are at 300 K, without spin–orbit coupling. The plasma frequency is Drude's, unscreened. All electrons are taken to have one mean free path λ, which isn't calculated. Correlations that make electrons heavier are left out."], "values": {"plasma_frequency_eV": 3.48, "rms_fermi_velocity_1e5_m_per_s": 4.86, "resistivity_times_mean_free_path_1e-16_ohm_m2": 21.2, "lowest_plasma_frequency_eV": 2.19, "highest_plasma_frequency_eV": 3.98, "resistivity_times_mean_free_path_along_best_axis_1e-16_ohm_m2": 16.3, "resistivity_times_mean_free_path_along_worst_axis_1e-16_ohm_m2": 53.2}, "structure": {"origin_choice": 2, "cell": {"a": 4.464, "c": 10.766}, "sites": [["Ca", "2c", 0.25, 0.25, 0.2441], ["Rh", "2a", 0.75, 0.25, 0], ["Ir", "2c", 0.25, 0.25, 0.6338], ["Sn", "2b", 0.75, 0.25, 0.5], ["Sn", "2c", 0.25, 0.25, 0.8744]], "relaxed_in": "r²SCAN", "starting_structure": "a calculated one from the Open Quantum Materials Database"}, "ground_state": {"method": "r²SCAN", "program": "dft", "energy_above_hull_meV_per_atom": 11, "magnetic_order": "none"}, "notes_on_the_results": {"notes": ["The plasma frequency is 3.98 eV in the ab plane and 2.19 along c, with a root mean square of 3.48. On their own k-mesh, these sums have 0.42 states per eV and atom at the Fermi level.", "The resistivity times λ is 16.3 × 10⁻¹⁶ Ω m² in the ab plane and 53.2 along c, with a harmonic mean of 21.2."]}, "run_times": {"this_property": ["r²SCAN single point with band energies (10 atoms, 200 k-points, bands at 50 k-points): 25 s on 4 vCPUs (AMD EPYC).", "r²SCAN single point with band energies, 4 runs (10 atoms, 200 k-points): from 16 s (bands at 105 k-points) to 27 s (bands at 320 k-points) on 16 vCPUs (AMD EPYC), summing to 85 s.", "BoltzTraP2, band interpolation and Boltzmann transport, 3 runs (10 atoms, 11 bands): from 5 s (105 irreducible k-points) to 6 s (50 irreducible k-points) on 4 vCPUs (AMD EPYC), summing to 16 s.", "Together these used 25 vCPU-minutes."]}}